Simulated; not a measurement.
{"title": "Electromigration barriers: the Si vacancy on CoSi2(111)", "crystal": {"formula": "CoSi2", "structure": "fluorite", "space group": "Fm-3m (225)", "r²SCAN conventional cell's edges in Å, and its angles": [5.316, 5.316, 5.316, 90.0, 90.0, 90.0]}, "face": "An ideal cut, bare and relaxed, with no search for a reconstruction or segregation. It has Si outermost. Of this plane's 3 ideal cuts it's the lowest in r²SCAN, at the exact composition. Of the 5 densest lattice planes that were compared, this has the lowest r²SCAN surface energy, as the mean of a cut's two sides. Those cuts are all between whole layers. A face with only part of its top layer wasn't among them, and can be lower.", "method": "Plane-wave PAW DFT, in a periodic slab of 81 atoms, 7.6 Å thick, with its lowest layers held, about 15 Å of vacuum and a dipole correction, at the perfect crystal's lattice at 0 K, with no spin–orbit coupling or zero-point energy. The learned potential PET-MAD proposed the starting structures, and gives none of the values. Structures and vibrations are r²SCAN's, with collinear spin in a defect's cell, started on its Co, with 0.25 eV of Gaussian smearing and k-points about 0.19 Å⁻¹ apart. Energies are single points on an interpolated mesh that is twice as fine, extrapolated from 0.15 eV of smearing to none, each with a search for lower electronic and magnetic states at 0.32 Å⁻¹. PBEsol and RPBE take those structures, scaled to their own volumes of the crystal. The smooth cutoff's middle is 510 eV in r²SCAN and 390 eV in the others.", "lab_check": "This method missed its lab check. The main method differed from 11 measured barriers of a metal's own adatom, on faces of Al, Cu, Ir, Rh and W, by 22% on average (9 too high), and gave no value for 1 more. Our limit for passing is 20%. Vacancies, formation energies and compounds' faces are unchecked.", "our_tests": "In r²SCAN, on pure metals, larger slabs moved 47 defects' easiest barriers on average by 5% of their mean size (0.29 eV at most, and 8 by over 10%), their formation energies by 10% (0.22 eV, and 22), and 39 activation energies by 4% (0.28 eV, and 7). Denser k-points moved barriers and activation energies by under 1% on average, and δD's prefactor by up to twofold. Compounds' faces weren't tested so. A search can miss a lower form or route. ", "about": "As this defect travels it carries 1 Si atom the other way. A migration barrier is the highest saddle of the lowest route found on which the defect advances without end, over the lowest form that has the same atoms, which needn't lie on that route. How much it carries depends on its number too, so the activation energy adds its formation energy, with atoms taken from or given to the bulk. That is an effective energy at 300 °C, with the chemical potentials that the bulk's single defects set at the exact composition. δD is its number per area in equilibrium, with its vibrations' entropy, times its diffusion coefficient and an atom's volume, on a terrace with no steps or thermal expansion. Neither δD nor the activation energy is given where it forms for under 0.15 eV in this slab, since a face with so cheap a defect wouldn't stay as it was cut. Rates are from classical harmonic transition-state theory, with the forms in equilibrium with each other, and are poor for barriers under about 0.15 eV. All methods use r²SCAN's vibrations of all the free atoms, in which any mode under 0.7 THz counts as that, but for a saddle's unstable one. Diffusion is that of a walk on the listed hops. A hop with no prefactor of its own takes that of r²SCAN's limiting one, and a form with no vibrations of its own takes the entropy of r²SCAN's lowest. The walk's count of parallel paths can be threefold off. The temperatures stand for a working chip, an accelerated test and the hottest step in making its wiring, at zero pressure. The current's force isn't calculated here. Lengths are in Å, volumes in Å³, charges in e and moments in μB. Bader charges are rough, and are left out where the program found their basins unstable.", "search": {"about": "The potential tried hops of near atoms of either element into an empty site, and of two in a chain where one alone fell back. The defect had to stay within about 5 Å across, with at most three further misplaced atoms or empty sites, and no deeper than 1.6 Å. It sought no saddle over 7 eV. r²SCAN screened the likely hops by single points, and refined the lowest routes by climbing-image elastic bands.", "on the potential": {"forms": 9, "elastic bands": 19}, "in r²SCAN": {"single points": 4, "relaxations": 2, "elastic bands": 1}}, "supercell": [[5.638, -9.7653, 0.0], [5.638, 9.7653, 0.0], [0.0, 0.0, 23.0]], "top layers of the clean face, in r²SCAN": {"Si": {"mean Bader charge": 0.48}, "Co": {"mean Bader charge": -1.01}}, "forms, with energies over each method's lowest": [{"form": 1, "energy, eV": {"r²SCAN": 0.0, "PBEsol": 0.0, "RPBE": 0.0}, "in r²SCAN": {"parts": [{"part": "Si vacancy", "site's depth under the top": 0.0, "neighbours": {"Co": "3 at 2.21", "Si": "3 at 2.62"}, "neighbours in the perfect cell": {"Co": "3 at 2.27", "Si": "3 at 2.60"}, "neighbours' mean Bader charges": {"Co": -0.78, "Si": 0.5}}], "structure": {"elements, in order": "Si18Co9Si35Co18", "positions": [[0.0, 0.0, 6.5], [1.8793, 1.085, 8.0345], [1.8793, 3.2551, 6.5], [3.7587, 4.3401, 8.0345], [3.7587, 6.5102, 6.5], [5.638, 7.5952, 8.0345], [1.8793, -3.2551, 6.5], [3.7587, -2.1701, 8.0345], [3.7587, 0.0, 6.5], [5.638, 1.085, 8.0345], [5.638, 3.2551, 6.5], [7.5173, 4.3401, 8.0345], [3.7587, -6.5102, 6.5], [5.638, -5.4252, 8.0345], [5.638, -3.2551, 6.5], [7.5173, -2.1701, 8.0345], [7.5173, 0.0, 6.5], [9.3966, 1.085, 8.0345], [3.7587, 2.1701, 7.2672], [5.638, 5.4252, 7.2672], [1.8793, -1.085, 7.2672], [5.638, -1.085, 7.2672], [7.5173, 2.1701, 7.2672], [3.7587, -4.3401, 7.2672], [7.5173, -4.3401, 7.2672], [9.3966, -1.085, 7.2672], [5.638, -7.5952, 7.2672], [3.7587, 2.1702, 9.5331], [0.0026, 0.0008, 11.1549], [1.8692, 1.0785, 12.6299], [5.6384, 5.4335, 9.5398], [1.8873, 3.2504, 11.1292], [3.7588, 4.3511, 12.6284], [5.6688, 5.4431, 14.062], [1.8718, -1.0901, 9.5405], [3.7588, 6.5068, 11.157], [5.6356, 7.5952, 12.6563], [1.8793, -1.1199, 14.0598], [5.6457, -1.0902, 9.5404], [1.8793, -3.2551, 11.1373], [3.7587, -2.1205, 12.6557], [5.6394, -1.1193, 14.0596], [7.5251, 2.1662, 9.5403], [3.7589, 0.009, 11.1288], [5.6492, 1.0792, 12.6297], [7.5481, 2.1869, 14.0598], [3.7585, -4.3401, 9.5477], [5.63, 3.2503, 11.1293], [7.4746, 4.3155, 12.6558], [3.7591, -4.3405, 14.067], [7.5171, -4.3315, 9.54], [3.7589, -6.5105, 11.1362], [5.6808, -5.4496, 12.6561], [7.4859, -4.3227, 14.0614], [9.3967, -1.0854, 9.5336], [5.6382, -3.2552, 11.1369], [7.5201, -2.1695, 12.6562], [9.3968, -1.086, 14.1235], [5.6303, -7.5992, 9.5403], [7.5151, 0.0011, 11.1553], [9.397, 1.0823, 12.656], [5.6078, -7.5791, 14.0595], [1.8757, 1.0827, 10.3451], [0.0009, -0.0005, 13.4588], [3.7588, 4.3445, 10.3446], [1.9351, 3.2227, 13.4127], [5.6319, 7.5978, 10.3577], [3.7583, 6.5072, 13.4624], [3.7586, -2.1585, 10.3556], [1.8965, -3.2651, 13.4225], [5.642, 1.0826, 10.3451], [3.7596, 0.0642, 13.4124], [7.5072, 4.3345, 10.3557], [5.5827, 3.2233, 13.413], [5.6481, -5.4308, 10.3555], [3.759, -6.4911, 13.4209], [7.5236, -2.1671, 10.3578], [5.6211, -3.2641, 13.4219], [9.3967, 1.0781, 10.3573], [7.5173, 0.0003, 13.4592]]}}}, {"form": 2, "energy, eV": {"r²SCAN": 0.76, "PBEsol": 0.9, "RPBE": 0.68}, "in r²SCAN": {"parts": [{"part": "Si vacancy", "site's depth under the top": 0.0}, {"part": "Si vacancy", "site's depth under the top": 0.0}, {"part": "Si adatom", "height over the top": 0.7, "straight beneath": "Si, 2.3 down", "neighbours": {"Si": "1 at 2.33, 1 at 2.36", "Co": "1 at 2.39, 2 at 2.47"}}], "the parts' distances from each other": [3.76, 2.26, 2.26]}}], "hops, with energies likewise": [{"hop": 1, "from form": 1, "to form": 2, "moves": ["Si goes 2.3 Å, from Si's site to off the sites"], "saddle, eV": {"r²SCAN": 1.06, "PBEsol": 1.11, "RPBE": 0.94}, "r²SCAN Vineyard prefactor from form 1, THz": 9.9}], "directions": {"in any direction": {"the hops in one period of r²SCAN's route, each in some orientation and sense": [1, 1], "limiting hop": {"r²SCAN": 1, "PBEsol": 1, "RPBE": 1}, "migration barrier, eV": {"r²SCAN": 1.06, "PBEsol": 1.11, "RPBE": 0.94, "spread": "0.18 eV, or 17% of their mean size"}, "activation energy, with its formation, eV": {"r²SCAN": 2.41, "PBEsol": 2.58, "RPBE": 2.05, "spread": "0.52 eV, or 22% of their mean size"}, "rates": {"r²SCAN unstable mode, i THz": 3.7, "r²SCAN Vineyard prefactor from form 1, in the fixed cell, THz": 9.9, "log10 of the passages over one such saddle each way, per second, over the number of defects in the lowest form": {"100 °C": {"r²SCAN": -1.3, "PBEsol": -2.1, "RPBE": 0.3, "spread": 2.4}, "300 °C": {"r²SCAN": 3.7, "PBEsol": 3.2, "RPBE": 4.8, "spread": 1.6}, "400 °C": {"r²SCAN": 5.0, "PBEsol": 4.7, "RPBE": 6.0, "spread": 1.3}}}, "log10 of the defect's own diffusion coefficient at 300 °C, in cm²/s": {"r²SCAN": -11.3, "PBEsol": -11.8, "RPBE": -10.2}, "log10 of δD, in cm³/s": {"100 °C": {"r²SCAN": -42.8, "PBEsol": -45.0, "RPBE": -37.9, "spread": 7.1}, "300 °C": {"r²SCAN": -31.5, "PBEsol": -32.9, "RPBE": -28.3, "spread": 4.6}, "400 °C": {"r²SCAN": -28.3, "PBEsol": -29.5, "RPBE": -25.6, "spread": 3.9}}, "limiting saddle, in r²SCAN": {"moving atoms": [{"element": "Si", "off the straight line": 0.23, "neighbours": {"Co": "1 at 2.23, 1 at 2.27", "Si": "1 at 2.39, 1 at 2.75"}, "Bader charge": 0.29}], "structure": {"elements, in order": "Si18Co9Si35Co18", "positions": [[0.0, 0.0, 6.5], [1.8793, 1.085, 8.0345], [1.8793, 3.2551, 6.5], [3.7587, 4.3401, 8.0345], [3.7587, 6.5102, 6.5], [5.638, 7.5952, 8.0345], [1.8793, -3.2551, 6.5], [3.7587, -2.1701, 8.0345], [3.7587, 0.0, 6.5], [5.638, 1.085, 8.0345], [5.638, 3.2551, 6.5], [7.5173, 4.3401, 8.0345], [3.7587, -6.5102, 6.5], [5.638, -5.4252, 8.0345], [5.638, -3.2551, 6.5], [7.5173, -2.1701, 8.0345], [7.5173, 0.0, 6.5], [9.3966, 1.085, 8.0345], [3.7587, 2.1701, 7.2672], [5.638, 5.4252, 7.2672], [1.8793, -1.085, 7.2672], [5.638, -1.085, 7.2672], [7.5173, 2.1701, 7.2672], [3.7587, -4.3401, 7.2672], [7.5173, -4.3401, 7.2672], [9.3966, -1.085, 7.2672], [5.638, -7.5952, 7.2672], [3.7595, 2.1753, 9.5299], [0.0105, 0.0153, 11.1586], [1.8981, 1.0914, 12.6154], [5.6429, 5.4408, 9.5251], [1.8883, 3.2409, 11.137], [3.7369, 4.3339, 12.5292], [4.5455, 4.8647, 14.7096], [1.8904, -1.0881, 9.5386], [3.7729, 6.5266, 11.1333], [5.6506, 7.6571, 12.6257], [1.881, -1.0863, 14.039], [5.6349, -1.0927, 9.5499], [1.8688, -3.2684, 11.1487], [3.7508, -2.18, 12.6911], [5.6614, -1.121, 14.0493], [7.523, 2.1647, 9.5385], [3.7594, -0.0027, 11.1276], [5.6424, 1.1127, 12.6372], [7.527, 2.1933, 14.0663], [3.7618, -4.352, 9.5507], [5.6216, 3.254, 11.1524], [7.461, 4.3067, 12.6557], [3.7849, -4.3281, 14.0604], [7.5133, -4.3342, 9.5283], [3.7517, -6.4973, 11.1532], [5.693, -5.4572, 12.6622], [7.5582, -4.3585, 14.1147], [9.3947, -1.0784, 9.5391], [5.644, -3.2648, 11.1508], [7.5549, -2.1729, 12.6694], [9.3976, -1.0289, 14.0889], [5.6326, -7.6009, 9.5357], [7.5042, 0.0012, 11.1633], [9.4006, 1.1087, 12.6598], [5.6155, -7.5415, 14.0934], [1.8841, 1.0814, 10.3362], [0.0214, 0.0471, 13.472], [3.7596, 4.3572, 10.321], [1.9494, 3.2197, 13.4477], [5.6476, 7.6103, 10.347], [3.8423, 6.5608, 13.4402], [3.7517, -2.1817, 10.3881], [1.8419, -3.2748, 13.4322], [5.6355, 1.0886, 10.3492], [3.7714, 0.0167, 13.4053], [7.4998, 4.3316, 10.3566], [5.5672, 3.259, 13.4741], [5.6506, -5.4393, 10.3645], [3.7543, -6.4818, 13.4395], [7.518, -2.1707, 10.3659], [5.6767, -3.2778, 13.4452], [9.3933, 1.086, 10.3643], [7.506, 0.0146, 13.4646]]}}}}, "for reference, copper's vacancy on (111), calculated alike": {"migration barrier, eV": {"r²SCAN": 0.74, "PBEsol": 0.75, "RPBE": 0.63}, "activation energy, with its formation, eV": {"r²SCAN": 1.61, "PBEsol": 1.68}}, "doubts": ["In r²SCAN the Co vacancy on (111) forms for under 0.15 eV, so in equilibrium this face wouldn't stay as it was cut.", "Some of these results are doubtful; see the notes after them."], "notes_on_the_results": {"doubts": ["In a run of the vibrations the program warned that the electronic state is probably unstable, so the entropies and prefactors are less sure.", "In r²SCAN the Si adatom on (111) forms for under 0.15 eV, so in equilibrium this face wouldn't stay as it was cut."]}, "run_times": ["r²SCAN relaxation of the crystal, and its stresses in each functional, in the DFT code (3 atoms): 21 s on 16 vCPUs (AMD EPYC).", "r²SCAN relaxation of the clean face in the DFT code (9 atoms): 6 s on 16 vCPUs (AMD EPYC).", "r²SCAN relaxation, 3 runs (80 to 81 atoms): 14 to 19 s each on one H200.", "r²SCAN single point, with a search for lower electronic states, in the DFT code, 4 runs (80 to 81 atoms): 19 to 31 s each on one H200.", "PBEsol single point, with a search for lower electronic states, in the DFT code, 4 runs (80 to 81 atoms): 16 to 20 s each on one H200.", "RPBE single point, with a search for lower electronic states, in the DFT code, 4 runs (80 to 81 atoms): 16 to 31 s each on one H200.", "r²SCAN vibrations in the DFT code, 3 runs (80 to 81 atoms): 25 to 1,865 s each on one H200.", "search for forms and paths on a learned potential (80 atoms): 321 s on 16 vCPUs (Intel Xeon).", "r²SCAN single points on proposed structures in the DFT code (80 atoms): 24 s on one H200.", "r²SCAN climbing-image elastic band in the DFT code (80 atoms): 66 s on one H200."]}